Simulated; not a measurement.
{"formula": "CeRuSi2", "space_group": "P2_1/m", "property": "altermagnetism and spin splitting", "method": {"name": "r²SCAN", "program": "dft", "known_error": "Its classing of a given order agreed with a second analysis for all 137 antiferromagnets in our tests, so it is as sure as the calculated order and structure."}, "notes": ["In the calculated order, spins are opposed in all of the Ce–Ce pairs at 3.85 Å and in none at 4.11 Å. The real crystal's pattern can be another.", "The remaining notes are on the crystal's structure and ground state.", "r²SCAN leaves the 4f electron of trivalent Ce at the Fermi level, which can make an insulator a metal. A partly filled 4f shell has several states in r²SCAN, and a calculation can end in one that is up to 0.1 eV per atom above the lowest.", "r²SCAN can give a metal moments that are too large, or that the real one lacks, and can choose the wrong order."], "values": {"is_altermagnet": false, "largest_spin_moment_within_a_sphere_μB": 0.81}, "structure": {"cell": {"a": 4.459, "b": 4.106, "c": 8.271, "beta": 102.77}, "sites": [["Ce", "2e", 0.0929, 0.25, 0.2021], ["Ru", "2e", 0.385, 0.25, 0.6126], ["Si", "2e", 0.4632, 0.25, 0.9086], ["Si", "2e", 0.8327, 0.25, 0.506]], "relaxed_in": "r²SCAN", "starting_structure": "a calculated one from the Materials Project"}, "ground_state": {"method": "r²SCAN", "program": "dft", "energy_above_hull_meV_per_atom": 0, "magnetic_order": "antiferromagnetic"}, "notes_on_the_results": {"notes": ["It isn't an altermagnet, since a translation takes one spin's atoms to the other's, which makes the two spins' bands the same at every k-point. None of the orders that were searched is one."]}}